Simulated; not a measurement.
{"title": "HCl breaking the Si–Si dimer bond of (*O)₂(*SiCl)SiCl, on Si(100)-(2×1), with one Cl on each dimer atom", "sort": "cleavage of a dimer bond", "process": "chemical etching, by neutral molecules or atoms in a vacuum, with no ions, light or solvent", "equation": "(*O)₂(*SiCl)SiCl + HCl(g) → (*O)₂SiCl₂ + *SiHCl", "notation": "A star marks an atom that is bound to the rest of the solid, a dot a dangling bond, and (g) one molecule or atom in the gas.", "surface": "Si(100)-(2×1), with one Cl on each dimer atom. An O atom was put into each of two of the reacting atom's bonds to the solid.", "molecules": ["HCl, hydrogen chloride"], "series": [{"series": "A molecule breaks one of a surface atom's bonds (the proton's relay: none; the surface: Si(100)-(2×1), with one Cl on each dimer atom; the site: 1; the bond: to *SiCl (a dimer bond); the atom's end groups: Cl; the atom's bonds to the solid: 3; the O atoms in its back bonds: 2)", "what_changes": "the etchant", "here": "HCl"}, {"series": "A molecule breaks one of a surface atom's bonds (the etchant: HCl; the proton's relay: none; the surface: Si(100)-(2×1), with one Cl on each dimer atom; the site: 1; the atom's end groups: Cl; the atom's bonds to the solid: 3; the O atoms in its back bonds: 2; the kind of bond: one to the solid)", "what_changes": "the bond", "here": "to *SiCl (a dimer bond)"}, {"series": "A molecule breaks one of a surface atom's bonds (the etchant: HCl; the proton's relay: none; the surface: Si(100)-(2×1), with one Cl on each dimer atom; the site: 1; the bond: to *SiCl (a dimer bond); the atom's end groups: Cl; the atom's bonds to the solid: 3)", "what_changes": "the O atoms in its back bonds", "here": "2"}, {"series": "A molecule breaks one of a surface atom's bonds (the etchant: HX; the proton's relay: none; the surface: Si(100)-(2×1), with one X on each dimer atom; the site: 1; the bond: to *SiX (a dimer bond); the atom's end groups: X; the atom's bonds to the solid: 3; the O atoms in its back bonds: 2)", "what_changes": "the halogen X", "here": "Cl"}], "method": {"slab": "The slab was cut from the bulk crystal, with 7 atomic layers and an H-capped back. The lowest 2 layers and their H are held. For this record DFT relaxed all but the 32 held atoms of the slab's 82 (Si₅₆H₁₆O₂Cl₈), in a periodic cell of 10.87 by 10.87 Å at 90° (1.18 nm²) that is 27.5 Å high.", "dft": "Plane-wave PAW DFT, with a cutoff of 540 eV (around which the plane waves fade out), a 2×2 mesh of k-points shifted from Γ by 0.5 and 0.5 of a step, Gaussian smearing of 0.01 eV and a dipole correction. Each gas is one molecule in a box, at the same cutoff. Structures were converged on r²SCAN+rVV10's own forces, to 0.03 eV/Å unless a doubt says otherwise, by our optimiser, in which a learned potential only chooses the next point. Each energy is then a single point with a search for lower electronic states, magnetic ones included. The values in HSE06-D3(BJ), rev-vdW-DF2, RPBE and ωB97M-V are such single points on r²SCAN+rVV10's structures, and not those methods' own minima or saddles. RPBE has no dispersion term, so can put a state that dispersion binds, as it does a large adsorbed molecule, far too high.", "search": "Paths were searched with the potential PET-MAD (PET-MAD-S 1.6, learned from r²SCAN without spin), with D3(BJ) added. From 1 choice of reacting atoms it relaxed 98 poses with the bonds half made, tried to climb from 4 of them to saddles, and drove the bonds from 10 other starts, and found 3 paths, repeats included. 2 of the lowest paths were then tried in DFT. The record gives one that runs downhill from the gas if there is one, and otherwise the lowest, preferring those without side reactions. Each saddle has a negative curvature in DFT, and was followed down on both sides. A lower path, or another reaction altogether, may exist. Any barrier between the gas and the path's start wasn't searched for in DFT. Beside those counts, a second search from 26 new starts, with another learned potential, offered DFT one further path.", "clusters": "A value “on a cluster” is the slab's in ωB97M-V, plus the named method's less ωB97M-V's on H9Cl3O2Si4, which is cut from each structure around the reacting atoms, with H on its 8 cut bonds. A gas is its own cluster. Those runs are the DFT code's, all-electron and scalar-relativistic, with the functionals in x2c-TZVPPall with added diffuse functions, and with no counterpoise correction. CCSD(T) is on restricted Hartree–Fock orbitals, with a frozen core and frozen natural orbitals, in x2c-TZVPPall, and MP2 adds the step to x2c-QZVPPall with diffuse functions, without extrapolating. Whatever the cluster leaves out, such as most of a molecule's binding by dispersion, stays the hybrid's. As a test of the cut, the change from r²SCAN+rVV10 to ωB97M-V in the barrier differs by 0.04 eV between cluster and slab, or 2% of that value. The lowest product has a cluster of its own, around its reacting atoms and any other changed bonds, which is cut from the surface before the step too. No test of that cut is given.", "zero_point_terms": "They are harmonic, from the vibrations of 10 atoms at and around the reacting bonds, with all the others held.", "warnings": "The optimiser's points go through the program's interface for dynamics, which can warn of a trajectory's energy whenever the search jumps to an unrelated structure. A real change of electronic state at a given structure shows against its single point, and is then listed as a doubt."}, "known_errors": ["Where 17 saddles from the same search were set against experiments, mostly for small molecules on silicon and metals, r²SCAN+rVV10's energy from the gas was off by 0.38 eV on average (70% of their mean size), and too low in 16. Against seven measured activation energies of eliminations from silanes, halodisilanes and germanes in the gas, r²SCAN+rVV10 with zero-point terms was off by 0.18 eV on average (8%), and missed our mark on the changes between like reactions (0.28 eV off, or about 100% of their mean size). On those molecules ωB97M-V (7%) and CCSD(T) (5%) met our marks. The highest step of one atom's removal didn't predict the measured activation energies of eight whole etches of Si and SiO₂, and missed our mark. Three of those, all by halogens or their atoms, had a stage for which no path to a stable product was found, and the other five were off by 0.8 eV on average (about 80%).", "In a random 44 steps with a whole barrier, a harder search from another seed moved that by a mean 0.04 eV (3%), and lowered no highest saddle by over 0.05 eV, but in two it found only a barrier 0.3 or 0.5 eV (5 or 48%) higher. Of eight with a partial or stray path, it lowered one by 1.05 eV (75% of those barriers' mean). Of 11 with no barrier, it gave a saddle in one. ", "Energies are electronic ones, extrapolated to no smearing, with no zero-point, thermal or entropy terms and no spin–orbit coupling. They hold for this slab and coverage, and the slab's size wasn't varied for this case."], "reacting_bonds": {"mechanism_searched": "The reacting Si atom gains Cl, and the Si atom from which it parts gains H.", "site_and_mechanism": "directly", "bonds_to_form": ["Si49–Cl83", "Si52–H84"], "bonds_to_break": ["Cl83–H84", "Si49–Si52"]}, "outcome": "One saddle was found on the path.", "values": [{"quantity": "barrier", "definition": "The energy of the saddle less that of the path's start.", "eV": {"r²SCAN+rVV10": 1.75, "CCSD(T) on a cluster": 2.07, "HSE06-D3(BJ)": 1.92, "rev-vdW-DF2": 1.68, "RPBE": 2.29, "ωB97M-V": 2.01}, "agreement": "The slab's 4 methods with dispersion span 0.33 eV, or 19% of r²SCAN+rVV10's value.", "zero_point_term_to_add_eV": {"r²SCAN+rVV10": -0.04}}, {"quantity": "saddle's energy from the gas", "definition": "The energy of the saddle less that of the reactants apart. It's negative where the saddle lies below the gas's level.", "eV": {"r²SCAN+rVV10": 1.61, "CCSD(T) on a cluster": 1.94, "HSE06-D3(BJ)": 1.76, "rev-vdW-DF2": 1.56, "RPBE": 2.33, "ωB97M-V": 1.87}, "agreement": "The slab's 4 methods with dispersion agree on the sign, and span 0.31 eV, or 19% of r²SCAN+rVV10's value. RPBE, without dispersion, has the same sign as r²SCAN+rVV10.", "zero_point_term_to_add_eV": {"r²SCAN+rVV10": -0.02}}, {"quantity": "reverse barrier", "definition": "The energy of the saddle less that of the path's end.", "eV": {"r²SCAN+rVV10": 2.34, "CCSD(T) on a cluster": 2.8, "HSE06-D3(BJ)": 2.41, "rev-vdW-DF2": 2.19, "RPBE": 2.01, "ωB97M-V": 2.78}, "agreement": "The slab's 4 methods with dispersion span 0.59 eV, or 25% of r²SCAN+rVV10's value.", "zero_point_term_to_add_eV": {"r²SCAN+rVV10": -0.11}}, {"quantity": "largest rise", "definition": "Each method's own largest rise from one state to a later one, between the reactants and the products, among the states that it calculated. In r²SCAN+rVV10 it's from the path's start to the saddle.", "eV": {"r²SCAN+rVV10": 1.75, "CCSD(T) on a cluster": 2.07, "HSE06-D3(BJ)": 1.92, "rev-vdW-DF2": 1.68, "RPBE": 2.33, "ωB97M-V": 2.01}, "agreement": "The slab's 4 methods with dispersion span 0.33 eV, or 19% of r²SCAN+rVV10's value.", "zero_point_term_to_add_eV": {"r²SCAN+rVV10": -0.04}}, {"quantity": "adsorption energy", "definition": "The energy of the path's start less that of the reactants apart. It's negative where the gas binds, before it reacts. Only places near the reacting sites were searched.", "eV": {"r²SCAN+rVV10": -0.14, "CCSD(T) on a cluster": -0.13, "HSE06-D3(BJ)": -0.15, "rev-vdW-DF2": -0.13, "RPBE": 0.04, "ωB97M-V": -0.14}, "agreement": "The slab's 4 methods with dispersion agree on the sign, and span 0.02 eV, or 14% of r²SCAN+rVV10's value. RPBE, without dispersion, has the opposite sign to r²SCAN+rVV10.", "zero_point_term_to_add_eV": {"r²SCAN+rVV10": 0.02}}, {"quantity": "reaction energy", "definition": "The energy of the path's end less that of the reactants apart. It's negative where the step releases energy. The product is the minimum in which this path ends, and may not be the lowest.", "eV": {"r²SCAN+rVV10": -0.73, "CCSD(T) on a cluster": -0.86, "HSE06-D3(BJ)": -0.64, "rev-vdW-DF2": -0.64, "RPBE": 0.31, "ωB97M-V": -0.91}, "agreement": "The slab's 4 methods with dispersion agree on the sign, and span 0.27 eV, or 37% of r²SCAN+rVV10's value. RPBE, without dispersion, has the opposite sign to r²SCAN+rVV10.", "zero_point_term_to_add_eV": {"r²SCAN+rVV10": 0.09}}, {"quantity": "reaction energy to the lowest product found", "definition": "The same equation's energy, to the lowest product found, which was built from another form of it by exchanging the places of unlike groups on one or two atoms, and relaxed by DFT. No path to that product was calculated. This case's series take this value. Its route or site: directly. In it Si49 is bonded to O81, O82, Cl83 and Cl73; Si52 is bonded to H84, Cl76, Si44 and Si43; Cl83 is bonded to Si49; H84 is bonded to Si52.", "eV": {"r²SCAN+rVV10": -0.87, "CCSD(T) on a cluster": -0.98, "HSE06-D3(BJ)": -0.79, "rev-vdW-DF2": -0.78, "RPBE": 0.01, "ωB97M-V": -1.03}, "agreement": "The slab's 4 methods with dispersion agree on the sign, and span 0.25 eV, or 29% of r²SCAN+rVV10's value."}], "rate_constants": {"about": "log₁₀ of rates in s⁻¹ over one saddle at one site, by harmonic transition-state theory. Each takes its method's energies, and r²SCAN+rVV10's quantum vibrations of the atoms that the zero-point terms cover, with those under 50 cm⁻¹ raised to that. The spread is that of the methods with dispersion. It isn't the whole error, since tunnelling, other paths, anharmonic motion and the other atoms' entropy are left out. None is given where a barrier is too low for the theory, or from a molecule that the method binds by under 3kT. They haven't been checked against measurements, and aren't rates of growth or etching.", "tables": [{"of": "From the gas over the saddle. It's for a free site and an ideal gas at 1 Torr, and holds while adsorbed molecules mostly desorb again. None is given where they would mostly fill the site.", "rates": [{"celsius": 25, "log10_per_second": {"r²SCAN+rVV10": -24.1, "CCSD(T) on a cluster": -29.8, "HSE06-D3(BJ)": -26.7, "rev-vdW-DF2": -23.3, "RPBE": -36.3, "ωB97M-V": -28.6}, "spread_in_decades": 6.5}, {"celsius": 250, "log10_per_second": {"r²SCAN+rVV10": -12.6, "CCSD(T) on a cluster": -15.8, "HSE06-D3(BJ)": -14.1, "rev-vdW-DF2": -12.1, "RPBE": -19.5, "ωB97M-V": -15.1}, "spread_in_decades": 3.7}, {"celsius": 600, "log10_per_second": {"r²SCAN+rVV10": -6.3, "CCSD(T) on a cluster": -8.2, "HSE06-D3(BJ)": -7.2, "rev-vdW-DF2": -6.0, "RPBE": -10.5, "ωB97M-V": -7.8}, "spread_in_decades": 2.2}]}, {"of": "From the path's start over the saddle. The molecule can desorb instead, so this doesn't rank gases by how readily they react.", "rates": [{"celsius": 25, "log10_per_second": {"r²SCAN+rVV10": -17.4, "CCSD(T) on a cluster": -22.9, "HSE06-D3(BJ)": -20.2, "rev-vdW-DF2": -16.3, "RPBE": null, "ωB97M-V": -21.8}, "spread_in_decades": 6.6}]}, {"of": "Backwards from the path's end over the saddle.", "rates": [{"celsius": 25, "log10_per_second": {"r²SCAN+rVV10": -24.6, "CCSD(T) on a cluster": -32.4, "HSE06-D3(BJ)": -25.8, "rev-vdW-DF2": -22.1, "RPBE": -19.1, "ωB97M-V": -32.2}, "spread_in_decades": 10.3}, {"celsius": 250, "log10_per_second": {"r²SCAN+rVV10": -8.1, "CCSD(T) on a cluster": -12.6, "HSE06-D3(BJ)": -8.8, "rev-vdW-DF2": -6.7, "RPBE": -5.0, "ωB97M-V": -12.4}, "spread_in_decades": 5.9}, {"celsius": 600, "log10_per_second": {"r²SCAN+rVV10": 0.7, "CCSD(T) on a cluster": -2.0, "HSE06-D3(BJ)": 0.3, "rev-vdW-DF2": 1.5, "RPBE": 2.5, "ωB97M-V": -1.9}, "spread_in_decades": 3.5}]}]}, "states": {"about": "All of these are r²SCAN+rVV10's, unless a key names another method. An atom's number is its place in the cell, and a bonded neighbour is any atom within about 1.3 times the sum of the covalent radii, which at a saddle can be a mere contact. Energies count from the surface before the step, with any arriving gas far away. An imaginary wavenumber is from DFT's curvature along a direction that the optimiser's model gave, so its size is a lower limit. Stiff vibrations are the harmonic ones above 1300 cm⁻¹, of the atoms around the reacting bonds alone. Bader's charges are left out where their basins were doubtful, and on a slab with covalent bonds between like atoms, where their signs can mislead. Löwdin's are on another scale, and are too positive by the electrons that their orbitals miss, as their mean shows. A slab's gap and edges are those of the whole thin slab at its k-points, surface states and underside included, so they aren't the material's own. Those points omit Γ, so they can overstate even the slab's gap, and serve only to compare states. Where a molecule has no bound empty level, its LUMO is a state of its box. The dipole is the whole cell's, and is positive where its positive end is on top.", "in_order": [{"state": "the surface before the step", "is": "a minimum", "lengths_Å": {"Si49–Si52": 2.4}, "bonded_neighbours_Å": {"Si49": "O81 1.61, O82 1.61, Cl73 2.02, Si52 2.40", "Si52": "Cl76 2.06, Si44 2.36, Si43 2.36, Si49 2.40"}, "loewdin_charges_e": {"Si49": 1.3, "Si52": 0.3, "mean of all atoms": 0.05}, "gap_eV": {"r²SCAN+rVV10": 1.58, "HSE06-D3(BJ)": 2.06}, "band_edges_from_the_vacuum_eV": {"r²SCAN+rVV10": {"highest_filled": -6.2, "lowest_empty": -4.62}, "HSE06-D3(BJ)": {"highest_filled": -6.56, "lowest_empty": -4.5}}, "dipole_e_Å": -0.69}, {"state": "the arriving gas", "is": "a molecule of HCl", "lengths_Å": {"Cl83–H84": 1.28}, "stiff_vibrations_per_cm": [2974], "bonded_neighbours_Å": {"Cl83": "H84 1.28", "H84": "Cl83 1.28"}, "loewdin_charges_e": {"Cl83": -0.19, "H84": 0.28, "mean of all atoms": 0.05}, "homo_lumo_gap_eV": {"r²SCAN+rVV10": 7.77, "HSE06-D3(BJ)": 8.29}}, {"state": "the path's start", "is": "a minimum", "energy_eV": -0.14, "lengths_Å": {"Si49–Cl83": 5.22, "Si52–H84": 3.99, "Cl83–H84": 1.28, "Si49–Si52": 2.4}, "stiff_vibrations_per_cm": [2910], "bonded_neighbours_Å": {"Si49": "O82 1.61, O81 1.61, Cl73 2.02, Si52 2.40", "Si52": "Cl76 2.07, Si43 2.36, Si44 2.36, Si49 2.40", "Cl83": "H84 1.28", "H84": "Cl83 1.28"}, "loewdin_charges_e": {"Si49": 1.3, "Si52": 0.29, "Cl83": -0.2, "H84": 0.26, "mean of all atoms": 0.05}, "gap_eV": {"r²SCAN+rVV10": 1.58, "HSE06-D3(BJ)": 2.06}, "dipole_e_Å": -0.91}, {"state": "the saddle", "is": "a saddle", "energy_eV": 1.61, "lengths_Å": {"Si49–Cl83": 2.78, "Si52–H84": 1.82, "Cl83–H84": 1.69, "Si49–Si52": 2.85}, "angles_deg": {"H84–Cl83–Si49": 35, "Si52–Si49–Cl83": 72, "Cl83–H84–Si52": 141, "Si49–Si52–H84": 34}, "imaginary_wavenumber_per_cm": 759, "stiff_vibrations_per_cm": [1458], "bonded_neighbours_Å": {"Si49": "O82 1.59, O81 1.61, H84 1.70, Cl73 2.00, Si52 2.85", "Si52": "H84 1.82, Cl76 2.05, Si44 2.36, Si43 2.36, Si49 2.85", "Cl83": "H84 1.69", "H84": "Cl83 1.69, Si49 1.70, Si52 1.82"}, "loewdin_charges_e": {"Si49": 1.43, "Si52": 0.45, "Cl83": -0.36, "H84": 0.04, "mean of all atoms": 0.05}, "gap_eV": {"r²SCAN+rVV10": 1.56, "HSE06-D3(BJ)": 2.04}, "dipole_e_Å": -0.78}, {"state": "the path's end", "is": "a minimum", "energy_eV": -0.73, "lengths_Å": {"Si49–Cl83": 2.01, "Si52–H84": 1.47, "Cl83–H84": 2.55, "Si49–Si52": 4.04}, "stiff_vibrations_per_cm": [2333], "bonded_neighbours_Å": {"Si49": "O81 1.61, O82 1.62, Cl83 2.01, Cl73 2.03", "Si52": "H84 1.47, Cl76 2.05, Si43 2.33, Si44 2.35", "Cl83": "Si49 2.01", "H84": "Si52 1.47"}, "loewdin_charges_e": {"Si49": 1.49, "Si52": 0.51, "Cl83": -0.18, "H84": -0.07, "mean of all atoms": 0.05}, "gap_eV": {"r²SCAN+rVV10": 1.64, "HSE06-D3(BJ)": 2.11}, "dipole_e_Å": -0.58}]}, "structures": {"about": "Positions in Å of the reacting groups and the atoms that hold them, with the vacuum along +z. The minima and saddles are r²SCAN+rVV10's. The slab is periodic in its plane, so two bonded atoms may be printed a cell apart.", "the path's start": "Si43 3.99 1.43 13.74; Si44 6.72 4.16 13.75; Si49 3.41 4.73 15.69; Si52 5.04 3.10 15.04; Cl73 3.30 4.78 17.71; Cl76 5.87 2.27 16.74; O81 1.95 4.49 15.06; O82 3.75 6.21 15.12; Cl83 3.76 1.74 19.96; H84 4.15 2.05 18.78", "the saddle": "Si43 3.97 1.40 13.81; Si44 6.72 4.21 13.72; Si49 3.22 4.90 15.89; Si52 5.17 3.02 15.04; Cl73 3.16 5.73 17.72; Cl76 6.26 2.19 16.57; O81 1.80 4.69 15.16; O82 3.94 5.94 14.93; Cl83 2.80 2.53 17.29; H84 3.80 3.34 16.19", "the path's end": "Si43 3.98 1.41 13.70; Si44 6.74 4.12 13.66; Si49 2.65 5.72 15.89; Si52 5.32 2.81 15.00; Cl73 2.57 7.68 16.39; Cl76 6.50 1.65 16.21; O81 1.39 5.15 15.07; O82 3.86 5.61 14.82; Cl83 2.93 4.70 17.61; H84 4.49 3.58 15.93"}, "run_times": ["relaxations with the learned potential PET-MAD and D3(BJ) (82 atoms): 102 s on 8 vCPUs (AMD EPYC).", "r²SCAN+rVV10 relaxation, with the learned potential PET-MAD choosing the steps, 5 runs (82 to 84 atoms): 53 to 82 s each on 16 vCPUs (AMD EPYC, AMD EPYC 9755, Intel Xeon).", "r²SCAN+rVV10 single point, with a search for lower electronic states, 8 runs (82 to 84 atoms): 64 to 157 s each on 16 vCPUs (AMD EPYC, AMD EPYC 9755, Intel Xeon, Intel Xeon 6975P-C).", "search for the step's paths with the learned potential PET-MAD and D3(BJ) (84 atoms): 1,133 s on 16 vCPUs (Intel Xeon).", "starts for a second search with the learned potential PET-MAD and D3(BJ) (84 atoms): 157 s on 8 vCPUs (Intel Xeon).", "searches for saddles and their ends with a learned potential, and not DFT (84 atoms): 70 s on one shared H100.", "single points on a second search's paths with the learned potential PET-MAD and D3(BJ) (84 atoms): 28 s on 4 vCPUs (AMD EPYC).", "r²SCAN+rVV10 relaxation of a molecule in the DFT code, with the learned potential PET-MAD choosing the steps (2 atoms): 11 s on 8 vCPUs (AMD EPYC).", "r²SCAN+rVV10 single point of a molecule in the DFT code, with a search for lower electronic states (2 atoms): 15 s on 8 vCPUs (AMD EPYC).", "r²SCAN+rVV10 search for saddles and their ends in the DFT code, with the learned potential PET-MAD choosing the steps (84 atoms): 1,134 s on 16 vCPUs (Intel Xeon).", "rev-vdW-DF2 single point, with a search for lower electronic states, 2 runs (82 to 84 atoms): 66 to 68 s each on 16 vCPUs (Intel Xeon 6975P-C).", "RPBE single point, with a search for lower electronic states, 2 runs (82 to 84 atoms): 32 to 59 s each on 16 vCPUs (AMD EPYC, AMD EPYC 9755).", "HSE06-D3(BJ) single point, with a search for lower electronic states, 2 runs (82 to 84 atoms): 16 s each on one H100.", "ωB97M-V single point, with a search for lower electronic states, 2 runs (82 to 84 atoms): 37 to 39 s each on one H100.", "rev-vdW-DF2 single point of a molecule in the DFT code, with a search for lower electronic states (2 atoms): 12 s on 8 vCPUs (AMD EPYC).", "RPBE single point of a molecule in the DFT code, with a search for lower electronic states (2 atoms): 6 s on 8 vCPUs (AMD EPYC).", "HSE06-D3(BJ) single point of a molecule in the DFT code, with a search for lower electronic states (2 atoms): 14 s on 8 vCPUs (AMD EPYC).", "ωB97M-V single point of a molecule in the DFT code, with a search for lower electronic states (2 atoms): 33 s on 8 vCPUs (AMD EPYC).", "rev-vdW-DF2 single points on 3 structures in the DFT code, with a search for lower electronic states (84 atoms): 477 s on 16 vCPUs (Intel Xeon).", "RPBE single points on 3 structures in the DFT code, with a search for lower electronic states (84 atoms): 348 s on 16 vCPUs (Intel Xeon).", "HSE06-D3(BJ) single points on 3 structures in the DFT code, with a search for lower electronic states (84 atoms): 50 s on one H100.", "ωB97M-V single points on 3 structures in the DFT code, with a search for lower electronic states (84 atoms): 119 s on one H100.", "r²SCAN+rVV10 force constants by finite differences in the DFT code, 4 runs (82 to 84 atoms): 658 to 1,363 s each on 16 vCPUs (Intel Xeon, Intel Xeon 6975P-C).", "r²SCAN+rVV10 force constants by finite differences in the DFT code (2 atoms): 27 s on 8 vCPUs (AMD EPYC).", "single points of a molecule or a capped cluster in HSE06-D3(BJ), ωB97M-V, r²SCAN+rVV10, in a triple-zeta basis, in the DFT code, 6 runs (2 to 18 atoms): 3 to 24 s each on 8 vCPUs (AMD EPYC, AMD EPYC 9755).", "CCSD(T) of a molecule or a capped cluster in a triple-zeta basis, with MP2 in a quadruple-zeta one, in the DFT code (16 atoms): 68 s on 16 vCPUs (AMD EPYC).", "CCSD(T) of a molecule or a capped cluster in a triple-zeta basis, with MP2 in a quadruple-zeta one, in the DFT code (2 atoms): 3 s on 8 vCPUs (AMD EPYC).", "CCSD(T) of a molecule or a capped cluster in a triple-zeta basis, with MP2 in a quadruple-zeta one, in the DFT code, 4 runs (18 atoms): 63 to 106 s each on 32 vCPUs (AMD EPYC, AMD EPYC 9755, Intel Xeon)."]}